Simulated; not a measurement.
{"formula": "Hf7ZrO16", "space_group": "P1", "property": "point defect", "of": {"defect": "O vacancy", "site": ["O", "1a", 0.1861, 0.5481, 0.398]}, "method": {"name": "r²SCAN supercell at one k-point, searched from several starting structures in PBEsol, corrected for its size, and set against HSE06's band edges", "program": "VASP 6.6.1, with our DFT code for the band edges and the permittivity, and pydefect 0.10.1 for the correction", "known_error": "Seven anion vacancies' levels were 0.6 eV from measured ones on average; formation energies were 0.5 eV off for Schottky and Frenkel pairs, nearly all in halides, and a like calculation of neutral oxygen vacancies was 0.8 eV off."}, "notes": ["Charges from +2 to −4 were calculated, in a supercell of 96 atoms whose images lie 10.1 Å apart. There, at one mean-value k-point, away from Γ, VASP relaxed 18 defect structures with PBEsol, and then, with r²SCAN, the best at each charge that the defect held. A relaxation stops, often at its first step in the second functional, once it is predicted to gain under 4 meV more in the first or 8 meV in the second, and that gain is counted. One that runs out of steps may have up to 50 meV left. The size correction (after Kumagai and Oba) uses a static permittivity of 20 to 24 by axis. Of three sites it is on the one that is lowest at a charge of +2, by 0.08 and 0.15 eV in PBEsol. Its other charges were started only there, and on another site its levels may differ. Of the 16 sites that O has, only three were calculated.", "The remaining notes are on the crystal's structure and ground state.", "The gap in r²SCAN is typically 20 to 30% too narrow, by our tests."], "caution": "Some of these results are doubtful; see the notes after them.", "values": {"host_band_gap_eV": 5.91, "stable_charges": [2, 1, 0], "further_charges_may_be_stable": true, "transition_levels": [{"charges": "+2/+1", "above_valence_band_eV": 3.53, "below_conduction_band_eV": 2.38}, {"charges": "+1/0", "above_valence_band_eV": 4.05, "below_conduction_band_eV": 1.86}], "formation_energy_with_fermi_level_at_valence_band_top_eV": {"+2": -6.25, "+1": -2.73, "0": 1.32}, "formation_energy_with_fermi_level_in_mid_gap_eV": -0.35, "growth_for_these_energies": {"favours_the_defect": "most", "chemical_potentials_from_elements_at_0_K_eV": {"O": -5.42}, "in_equilibrium_with": ["the phases into which the crystal would decompose, in its place", "solid HfO₂ from the Materials Project", "solid ZrO (structure by analogy)"]}, "opposite_growth": {"chemical_potentials_from_elements_at_0_K_eV": {"O": -1.1}, "in_equilibrium_with": ["the phases into which the crystal would decompose, in its place", "O₂ gas at 1000 K and 1 bar"], "adds_to_formation_energy_eV": 4.32}, "unpaired_electrons": {"+2": 0, "+1": 1, "0": 0}, "capture_of_a_carrier": {"charge_before": 1, "captures": "hole", "zero_phonon_line_eV": 3.53, "relaxation_energy_eV": 1.07, "mean_phonon_energy_meV": 51, "huang_rhys_factor": 21.1, "classical_barrier_to_nonradiative_capture_eV": 1.43, "emission_peak_if_radiative_eV": 2.46, "emission_width_at_300_K_eV": 0.63}}, "structure": {"cell": {"a": 7.137, "b": 7.146, "c": 7.276, "alpha": 119.25, "beta": 119.16, "gamma": 90.33}, "sites": [["Hf", "1a", 0, 0, 0], ["Hf", "1a", 0.0167, 0.0165, 0.4999], ["Hf", "1a", 0.0326, 0.5323, 0.5653], ["Hf", "1a", 0.0493, 0.5493, 0.065], ["Hf", "1a", 0.4997, 0.4991, 0.0001], ["Hf", "1a", 0.5324, 0.0313, 0.5646], ["Hf", "1a", 0.5497, 0.0486, 0.0646], ["Zr", "1a", 0.5174, 0.5161, 0.5013], ["O", "1a", 0.0004, 0.8604, 0.6645], ["O", "1a", 0.1216, 0.3709, 0.7642], ["O", "1a", 0.1782, 0.928, 0.3012], ["O", "1a", 0.1861, 0.5481, 0.398], ["O", "1a", 0.3207, 0.1787, 0.1639], ["O", "1a", 0.3693, 0.7268, 0.8975], ["O", "1a", 0.389, 0.1384, 0.8005], ["O", "1a", 0.4096, 0.6602, 0.2634], ["O", "1a", 0.5011, 0.359, 0.6654], ["O", "1a", 0.6224, 0.8726, 0.7653], ["O", "1a", 0.6784, 0.4272, 0.2992], ["O", "1a", 0.6877, 0.0481, 0.3991], ["O", "1a", 0.8202, 0.6811, 0.1643], ["O", "1a", 0.8688, 0.2279, 0.8988], ["O", "1a", 0.8918, 0.6402, 0.802], ["O", "1a", 0.9104, 0.1598, 0.2646]], "relaxed_in": "r²SCAN", "starting_structure": "an ordered model of a disordered alloy, made by putting other elements into a structure from the Materials Project or the Crystallography Open Database and relaxing it with the learned potential PET-OMat"}, "ground_state": {"method": "r²SCAN", "program": "our DFT code", "energy_above_hull_meV_per_atom": 20, "magnetic_order": "none"}, "notes_on_the_results": {"notes": ["Aligned by the mean electrostatic potential, HSE06's valence-band top lies 0.72 eV below r²SCAN's, and its conduction-band bottom 0.45 eV above r²SCAN's, whose gap is 4.74 eV with the supercell's settings. These values leave out spin–orbit coupling, which narrows the ground state's gap by 0.04 eV. Unless it is said below, a deep level stays put while those edges move, so its depth changes by that edge's shift.", "At a charge of +2, its 2 nearest Hf (at first 2.03 to 2.13 Å away) move about 0.25 Å outwards, and its nearest Zr (at first 2.16 Å away) moves about 0.2 Å outwards. At a charge of +1, with one unpaired electron and 65% of the atoms' spin on two Hf and one Zr, its 2 nearest Hf (at first 2.03 to 2.13 Å away) move about 0.1 Å outwards, and its nearest Zr (at first 2.16 Å away) moves about 0.1 Å outwards. At a charge of 0, its 2 nearest Hf (at first 2.03 to 2.13 Å away) move by under 0.05 Å on average, and its nearest Zr (at first 2.16 Å away) moves by under 0.05 Å on average. At a charge of −2, its 2 nearest Hf (at first 2.03 to 2.13 Å away) move about 0.1 Å inwards, and its nearest Zr (at first 2.16 Å away) moves about 0.45 Å inwards. At a charge of −3, with one unpaired electron and 50% of the atoms' spin on one Zr, its 2 nearest Hf (at first 2.03 to 2.13 Å away) move about 0.15 Å inwards, and its nearest Zr (at first 2.16 Å away) moves about 0.55 Å inwards.", "These energies put the crystal 20 meV per atom above its competing phases of other formulas, which is within the functional's error, so it is taken as level with them, which narrows the chemical potentials' range or fixes them.", "At a charge of +1 the defect can capture a hole from the valence-band top, which frees 3.53 eV. The atoms then move, by 3.2 amu^½ Å in mass-weighted distance, and give 1.07 eV to phonons, so the emission peaks at 2.46 eV. Of that relaxation, 0.32 eV is the correction for the cell's size, mostly for the ions' polarisation beyond it. The motion and its forces are only those within the cell. By the forces that set off that motion, the phonons' mean energy is 51 meV, and so the Huang–Rhys factor is 21. That makes the band 0.55 eV wide at half its height in the cold, and 0.63 eV at 300 K. The two states' parabolas cross 1.4 eV up, which is the classical barrier to capture without light. Any error in HSE06's gap passes into these energies. Stiff modes rule the phonons' mean energy, so the Huang–Rhys factor is a lower bound. The hole is taken from its band's edge, though by this method it first traps itself in this crystal, by 0.54 eV, which would lower the zero-phonon line by as much. In our tests in GaN, this method's emission peaks were 0.15 to 0.9 eV too low.", "At a charge of −2, but for the move of the conduction-band bottom to HSE06's, electrons are bound hardly more deeply than in the perfect crystal, if at all, and may lie on the host. So that charge isn't counted. A charge more negative than −2 would be unusual for this defect, and isn't counted. Its last electrons may be trapped on the host's atoms beside it. Whether a charge more negative than 0 is stable isn't known, since that turns on an energy that this method can't give.", "These numbers aren't settled, and are only for information. With the Fermi level at the valence-band top, the formation energy came out at 6.46 eV at a charge of −1, 11.43 eV at −2, 16.54 eV at −3 and 21.83 eV at −4. Counted from the valence-band top, the runs put the level (0/−2) at 5.05 eV, the level (−2/−3) at 5.12 eV and the level (−3/−4) at 5.29 eV.", "O₂ is taken as no richer than at 1000 K and 1 bar, and all else is at 0 K. With the Fermi level less than 3.13 eV above the valence-band top its energy is below zero, so it would form until it had pushed the Fermi level back.", "HSE06 often makes so wide a gap too narrow, by a few tenths of an eV or, in the widest, by over 2 eV, so levels may lie further from one edge or both than is given, and one just inside the true gap may be missed. The edges' error also passes into the formation energies of charged states, and of those with a shallow or localised carrier."]}, "run_times": {"this_property": ["Our DFT code, r²SCAN single point (24 atoms, 48 k-points): 9 s on 16 vCPUs (AMD EPYC).", "Our DFT code, HSE06 single point with band energies (24 atoms, 3×3×3 k-mesh, bands at 3 k-points): 2.9 min on 16 vCPUs (AMD EPYC).", "Our DFT code, r²SCAN single point with band energies (24 atoms, 4×4×4 k-mesh, bands at 4 k-points): 17 s on 16 vCPUs (AMD EPYC).", "Our DFT code, r²SCAN DFPT Γ-point phonons, permittivity and Born charges with their ground state (24 atoms, 48 k-points, 48-point k-mesh for the density and further k-points of its own for the field's response): 2.4 min on 16 vCPUs (AMD EPYC).", "pydefect, finite-size charge corrections, 24 runs: 2 to 3 s each on 4 vCPUs, summing to 56 s.", "Its runs, timed or not, include those on the perfect crystal, and any on an element, but not those behind its hull of competing phases."]}}